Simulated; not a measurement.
{"formula": "Mg(NH3)2Cl2", "space_group": "C2/m", "property": "point defect", "of": {"defect": "Mn on Mg's site"}, "method": {"name": "HSE06 supercell at one k-point, with the atoms held where r²SCAN+rVV10 left them after a search in PBEsol, and corrected for its size", "program": "VASP 6.6.1, with our DFT code for the band gap and the permittivities, and pydefect 0.10.1 for the correction", "known_error": "Twelve levels of V to Ni in five semiconductors, none an oxide or halide, lay 0.2 eV too near the valence band on average and up to 0.75."}, "notes": ["Charges from +3 to −3 were calculated, in a supercell of 88 atoms whose images lie 10.9 Å apart. There, at one mean-value k-point, away from Γ, VASP relaxed 44 defect structures with PBEsol, and then, with r²SCAN+rVV10, the best at each charge that the defect held. A relaxation stops, often at its first step in the second functional, once it is predicted to gain under 4 meV more in the first or 8 meV in the second, and that gain is counted. One that runs out of steps may have up to 50 meV left. The size correction (after Kumagai and Oba) uses a static permittivity of 4.0 to 5.5 by axis.", "VASP then ran HSE06 on five of the defect's structures and on the perfect cell, with the atoms held. Those are the states that were stable in r²SCAN or might become so, with any other spin that lay lowest in PBEsol but that neither of the two could hold, and the hybrid hasn't tested any other charge. The valence-band top is the perfect cell's highest level, moved by r²SCAN's step from its k-point to the true top, and the gap of 6.4 eV is HSE06's by our DFT code.", "Only the nearest neighbours are listed, so longer bonds may be left out.", "The remaining notes are on the crystal's structure and ground state.", "The gap in r²SCAN+rVV10 is typically 20 to 30% too narrow, by our tests."], "caution": "Some of these results are doubtful; see the notes after them.", "structure": {"cell": {"a": 8.066, "b": 8.049, "c": 3.724, "beta": 90.97}, "sites": [["Mg", "2a", 0, 0, 0], ["N", "4i", 0.2654, 0, 0.0079], ["H", "4i", 0.316, 0, 0.7599], ["H", "8j", 0.1851, 0.3989, 0.8645], ["Cl", "4h", 0, 0.2162, 0.5]], "relaxed_in": "r²SCAN+rVV10", "starting_structure": "a calculated one from the Materials Project"}, "values": {"host_band_gap_eV": 6.37, "stable_charges": [1, 0], "transition_levels": [{"charges": "+1/0", "above_valence_band_eV": 1.53, "below_conduction_band_eV": 4.84}]}, "ground_state": {"method": "r²SCAN+rVV10", "program": "our DFT code", "energy_above_hull_meV_per_atom": 0, "magnetic_order": "none"}, "notes_on_the_results": {"notes": ["The perfect crystal gains by a distortion that a defect or a carrier set off in another calculation, so it is probably unstable at 0 K, and these numbers are for the undistorted form.", "As the Fermi level rises through the gap, the defect's charge goes from +1 to 0. (+1/0) lies 1.53 eV above the valence-band top and 4.84 eV below the conduction-band bottom. No negative state was found to be stable in the gap.", "Counting from the valence-band top, the study from r²SCAN+rVV10's energies, in the same gap, has (+2/+1) at 0.17 eV; (+1/0) at 1.91 eV.", "At a charge of +1, with four unpaired electrons and 94% of the atoms' spin on one Mn, it has 2 N at 2.03 Å and 4 Cl at 2.41 to 2.44 Å, where Mg had 2 N at 2.14 Å and 4 Cl at 2.55 Å. At a charge of 0, with five unpaired electrons and 97% of the atoms' spin on one Mn, it has 2 N at 2.18 Å and 4 Cl at 2.58 Å, where Mg had 2 N at 2.14 Å and 4 Cl at 2.55 Å.", "In HSE06 some of the charge is in a band at a charge of +3, so that state is left out.", "At a charge of −2 at least one starting structure didn't settle, or rearranged the whole cell, and is left out. Where Mn has a partly filled d or f shell, its levels are less sure, since its structures and spins come from semilocal functionals, and a hybrid too can misplace such a shell.", "HSE06 often makes so wide a gap too narrow, by a few tenths of an eV or, in the widest, by over 2 eV, so levels may lie further from one edge or both than is given, and one just inside the true gap may be missed.", "The remaining notes are on the crystal's structure and ground state.", "The crystal's relaxation began in space group C2 with 11 atoms in the primitive cell, and ended within 0.03 Å of the higher symmetry of space group C2/m."]}, "run_times": {"this_property": ["Our DFT code, r²SCAN single point, 2 runs (11 atoms): 6 s (72 k-points) and 12 s (320 k-points) on 4 vCPUs (Intel Xeon).", "Our DFT code, r²SCAN single point with band energies, 3 runs (11 atoms): from 7 s (72 k-points, bands at 5 k-points) to 11 s (72 k-points, bands at 151 k-points) on 4 vCPUs (Intel Xeon), summing to 27 s.", "Our DFT code, HSE06 single point (11 atoms, 54 k-points): 15 s on 16 vCPUs (Intel Xeon).", "Our DFT code, r²SCAN DFPT Γ-point phonons, permittivity and Born charges with their ground state (11 atoms, 72 k-points, further k-points of its own for the field's response): 19 s on 16 vCPUs (Intel Xeon).", "pydefect, finite-size charge corrections, 51 runs: 2 to 5 s each on 4 vCPUs, summing to 2.2 min.", "Its runs, timed or not, include those on the perfect crystal, and the semilocal search for the defect's structures."]}}